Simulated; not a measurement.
{"subject": "A step of wet etching: the Si–O bond of SiF₃–OSi(OH)₃, attacked in water by water, with 1 further water molecule", "context": "The cluster is a free molecule that stands for one site of SiO₂, with no lattice to hold it. The etchant is met in rinses and every aqueous bath. Clusters and etchants are crossed systematically, so this needn't be a workable etch, and one step's rate isn't a film's etch rate.", "cluster_smiles": "O[Si](O)(O)[O:2][Si:1](F)(F)F", "etchant_smiles": "[OH2:3]", "numbered_atoms": "1 is the centre, 2 leaves it, and 3 or an atom like it attacks. Protons on N, O, S and halogens are free to move, so the names are of the starting forms.", "total_charge": 0, "method": {"search": "A learned potential (OrbMol-v2), with a correction for the solvent that we fitted to DFT, searched at random for the complexes, intermediates and saddles, with protons passing directly or by way of the other molecules. It kept only paths on which the named etchant breaks the named bond, though a water may bind the centre too, and which leave the cluster's other bonds whole. So an attack by another of the molecules, on another bond or on a capping group may be faster. Most of that search ran on a quicker network that we taught to copy the potential, which then refined the lowest. All structures are closed shells, so no path by way of radicals, or of the solid's own electrons and holes, was searched.", "structures_and_vibrations": "B3LYP-D4 in PySCF, in a C-PCM continuum of water with SMD's radii (but at least 2 Å for metals), then converged the lowest candidates, followed each saddle downhill to both its ends by relaxations in short steps, and gave the vibrations, by differences of its forces. Its basis is def2-SVP on H to F, and def2-TZVP on heavier atoms without the main groups' f functions, with diffuse functions on N, chalcogens and halogens. Every structure, vibration and energy here is from DFT or beyond. ", "energies": "Final energies are single points by PySCF, in the def2-TZVPD basis with density fitting, in SMD's continuum of water at 25 °C, with SMD18's radii for Br and I and at least 2 Å for each metal. Elements past Kr have def2's scalar-relativistic core potentials, and there is no other relativity, no spin–orbit coupling and no counterpoise correction. The second continuum is C-PCM, with 1.2 times the van der Waals radii (1.32 Å for H, and at least 2.4 Å for metals) and no surface tensions. The values in a vacuum are on the same structures. There most ions with two or more negative charges don't bind their last electrons, which only the basis holds in. CCSD(T) is a composite estimate of its basis limit in a vacuum, with ωB97M-V's solvation energy added: Hartree–Fock in quadruple zeta, MP2's correlation extrapolated from triple and quadruple zeta (both by PySCF), and Psi4's DLPNO-CCSD(T) less its local MP2 in triple zeta, with its normal cut-offs, but for a tight one on pairs and looser ones on triples. The bases are jun-cc-pV(n+d)Z for H, B to F and Al to Cl, cc-pwCVnZ for the d block, and aug-cc-pwCVnZ less its highest diffuse shell for the heavier p block, with core potentials from Cu on. The d block's outer cores and the heavier p block's d shells are correlated, and other cores are frozen. On 14 small reactions of ours, the local approximation was 0.014 eV (0.6% of their mean size) from canonical CCSD(T) on average, and at most 0.04 eV (3%), and bound every complex a little too weakly.", "charges_and_bond_orders": "Charges, Wiberg's bond orders (both in intrinsic atomic orbitals) and frontier levels are ωB97M-V's in SMD. Atoms are numbered by their lines in that point's own structure, and angles are in degrees.", "free_energies": "A free energy adds to each method's energy the zero-point and thermal terms of a rigid rotor and harmonic oscillator, with Grimme's free-rotor entropy for soft modes, at 1 mol/L. Each state is the lowest arrangement that was found for it, with no symmetry number or entropy of conformers, so values are for one bond. Changes of conformer and of hydrogen bonds, the moves of protons away from an intermediate's centre or within the reactants' and products' complexes, and a metal's uptake of water are all taken to be fast.", "barriers_and_rates": "The barrier is the largest rise in free energy along the path, from the separate reactants, their complex, or any intermediate that is reached before that rise's top. B3LYP-D4, with estimated thermal terms, judges which minima off the path are so reached. But where such a minimum seemed deep enough to raise the barrier, and its way in lay within about 30 kJ/mol of that top, ωB97M-V at 25 °C settles it for all methods. Every method's barrier is along the path that is lowest by ωB97M-V, which needn't be its own lowest. Rates are Eyring's, with no tunnelling or recrossing. The continuum is that of pure water at 25 °C at every temperature, which is a rough stand-in for a hot or concentrated bath, and its own entropy is counted in the energy. Bringing molecules together costs a gas's entropy here, so a barrier from the separate reactants probably grows too fast with temperature, by roughly 15 kJ/mol in 100 K, and these rates give no reliable activation energy."}, "known_errors": "These calculations missed their check against measurements, in every method. On 31 measured rates of molecules in water, ωB97M-V's barriers are 13 kJ/mol (17%) off on average, which is over a hundredfold in rate. It orders 49 of 53 clearly different pairs of molecules' rates rightly, but its differences are about as far off as the measured ones are large. Against 19 etch rates of Si, Ge and their compounds, each taken as one site's barrier, it's 27 kJ/mol (30%) off, and orders only 16 of 21 clear pairs rightly, so it doesn't predict selectivities. Its 22 activation energies are 30 kJ/mol (51%) too low on average. No molecule tested an oxidation, fluoride's attack on Si, or any bond of Si or Ge but Si–O, and nothing tested HfO₂, ZrO₂, a low-k film or any III–V compound but AlN. For Si–O bonds, ωB97M-V's barriers are 13 kJ/mol (19%) too high on average for four methylsiloxanes with H₃O⁺ and OH⁻, but 30 (30%) too low against six etch rates of silica. In our own tests, three new searches in place of the one, with an earlier and less thorough way of following them up, moved 102 barriers by 4 kJ/mol (6%) on average, 13 of them by over 10, and by at most 26. Converging and vibrating the structures again in a triple-zeta basis on every atom moved 21 smaller cases' barriers by 1.2 kJ/mol (1.4%) on average, and by at most 4. The forces leave out the grid's response. Adding it, on a finer grid, moved 34 structures' free energies by 0.3 kJ/mol on average (0.4% of a typical barrier), and by at most 3.", "separate_reactants": {"about": "The zero of every level is the cluster alone at 1 mol/L, and the etchant together with its waters at 27.7 mol/L, which is pure water's 55.3 shared among such clusters, each in the continuum.", "cluster": {"centre": "Si6", "centre's_charge": 2.16, "centre's_neighbours": [{"atoms": "Si6–O5", "group": "O(Si), which leaves", "length_ang": 1.58, "bond_order": 0.79, "charge": -1.03, "hydrogen_bonds_accepted": 0}, {"atoms": "Si6–F7", "group": "F", "length_ang": 1.584, "bond_order": 0.66, "charge": -0.57, "hydrogen_bonds_accepted": 0, "angle_from_the_leaving_atom": 112}, {"atoms": "Si6–F8", "group": "F", "length_ang": 1.582, "bond_order": 0.67, "charge": -0.57, "hydrogen_bonds_accepted": 0, "angle_from_the_leaving_atom": 111}, {"atoms": "Si6–F9", "group": "F", "length_ang": 1.584, "bond_order": 0.66, "charge": -0.57, "hydrogen_bonds_accepted": 0, "angle_from_the_leaving_atom": 112}], "highest_filled_eV": -11.769, "lowest_empty_eV": 0.443, "imaginary_modes_counted_as_real_per_cm": ["36i"]}, "etchant_with_its_waters": {"molecules": "2 H₂O", "highest_filled_eV": -11.431}}, "mechanism": "associative: the centre takes a new group, and the bond breaks afterwards", "lowest_path_found": [{"point": "the reactants' complex", "molecules": "Si₂H₃O₄F₃ + 2 H₂O", "free_energy_at_25_C_kJ_per_mol": {"ωB97M-V": 8.3, "PBE0-D3(BJ)": 4.1, "r²SCAN-D4": 2.6, "LC-ωPBE-D3(BJ)": 9.8, "CCSD(T)": 11.0, "ωB97M-V in C-PCM": 10.3}, "energy_without_thermal_terms_by_ωB97M-V_kJ_per_mol": -40.2, "centre": "Si6", "centre's_charge": 2.15, "centre's_neighbours": [{"atoms": "Si6–O5", "group": "O(Si), which leaves", "length_ang": 1.574, "bond_order": 0.81, "charge": -1.02, "hydrogen_bonds_accepted": 0}, {"atoms": "Si6–F7", "group": "F", "length_ang": 1.586, "bond_order": 0.66, "charge": -0.57, "hydrogen_bonds_accepted": 0, "angle_from_the_leaving_atom": 113}, {"atoms": "Si6–F8", "group": "F", "length_ang": 1.585, "bond_order": 0.66, "charge": -0.57, "hydrogen_bonds_accepted": 0, "angle_from_the_leaving_atom": 113}, {"atoms": "Si6–F9", "group": "F", "length_ang": 1.584, "bond_order": 0.66, "charge": -0.57, "hydrogen_bonds_accepted": 0, "angle_from_the_leaving_atom": 111}], "imaginary_modes_counted_as_real_per_cm": ["22i"]}, {"point": "saddle 1", "what": "Between the two ends of its descents, Si6–O10 forms.", "unstable_mode_per_cm": "164i", "that_mode_mostly_changes": ["Si6–O10"], "free_energy_at_25_C_kJ_per_mol": {"ωB97M-V": 19.8, "PBE0-D3(BJ)": 22.5, "r²SCAN-D4": 17.7, "LC-ωPBE-D3(BJ)": 24.4, "CCSD(T)": 28.3, "ωB97M-V in C-PCM": 20.6}, "energy_without_thermal_terms_by_ωB97M-V_kJ_per_mol": -37.6, "centre": "Si6", "centre's_charge": 2.08, "centre's_neighbours": [{"atoms": "Si6–O5", "group": "O(Si), which leaves", "length_ang": 1.603, "bond_order": 0.75, "charge": -1.02, "hydrogen_bonds_accepted": 0}, {"atoms": "Si6–F7", "group": "F", "length_ang": 1.6, "bond_order": 0.64, "charge": -0.58, "hydrogen_bonds_accepted": 0, "angle_from_the_leaving_atom": 120}, {"atoms": "Si6–F8", "group": "F", "length_ang": 1.626, "bond_order": 0.6, "charge": -0.6, "hydrogen_bonds_accepted": 0, "angle_from_the_leaving_atom": 100}, {"atoms": "Si6–F9", "group": "F", "length_ang": 1.6, "bond_order": 0.64, "charge": -0.58, "hydrogen_bonds_accepted": 0, "angle_from_the_leaving_atom": 118}, {"atoms": "Si6–O10", "group": "OH₂", "length_ang": 2.226, "bond_order": 0.24, "charge": -0.72, "hydrogen_bonds_accepted": 0, "angle_from_the_leaving_atom": 84}]}, {"point": "intermediate 1", "what": "an adduct", "molecules": "Si₂H₅O₅F₃ + H₂O", "free_energy_at_25_C_kJ_per_mol": {"ωB97M-V": 15.2, "PBE0-D3(BJ)": 14.5, "r²SCAN-D4": 10.1, "LC-ωPBE-D3(BJ)": 14.9, "CCSD(T)": 24.1, "ωB97M-V in C-PCM": 15.8}, "energy_without_thermal_terms_by_ωB97M-V_kJ_per_mol": -39.5, "centre": "Si6", "centre's_charge": 2.06, "centre's_neighbours": [{"atoms": "Si6–O5", "group": "O(Si), which leaves", "length_ang": 1.627, "bond_order": 0.69, "charge": -1.03, "hydrogen_bonds_accepted": 0}, {"atoms": "Si6–F7", "group": "F", "length_ang": 1.619, "bond_order": 0.62, "charge": -0.59, "hydrogen_bonds_accepted": 0, "angle_from_the_leaving_atom": 122}, {"atoms": "Si6–F8", "group": "F", "length_ang": 1.662, "bond_order": 0.56, "charge": -0.62, "hydrogen_bonds_accepted": 0, "angle_from_the_leaving_atom": 96}, {"atoms": "Si6–F9", "group": "F", "length_ang": 1.621, "bond_order": 0.61, "charge": -0.59, "hydrogen_bonds_accepted": 0, "angle_from_the_leaving_atom": 120}, {"atoms": "Si6–O11", "group": "OH₂", "length_ang": 1.895, "bond_order": 0.4, "charge": -0.71, "hydrogen_bonds_accepted": 0, "angle_from_the_leaving_atom": 86}], "imaginary_modes_counted_as_real_per_cm": ["16i"]}, {"point": "saddle 2", "what": "Between the two ends of its descents, H15 moves from O10 to O11.", "unstable_mode_per_cm": "60i", "that_mode_mostly_changes": ["O11–H15", "Si6–O10"], "free_energy_at_25_C_kJ_per_mol": {"ωB97M-V": 30.1, "PBE0-D3(BJ)": 28.1, "r²SCAN-D4": 22.5, "LC-ωPBE-D3(BJ)": 28.5, "CCSD(T)": 41.5, "ωB97M-V in C-PCM": 33.6}, "energy_without_thermal_terms_by_ωB97M-V_kJ_per_mol": -28.4, "centre": "Si6", "centre's_charge": 2.05, "centre's_neighbours": [{"atoms": "Si6–O5", "group": "O(Si), which leaves", "length_ang": 1.633, "bond_order": 0.68, "charge": -1.03, "hydrogen_bonds_accepted": 0}, {"atoms": "Si6–F7", "group": "F", "length_ang": 1.658, "bond_order": 0.56, "charge": -0.62, "hydrogen_bonds_accepted": 0, "angle_from_the_leaving_atom": 101}, {"atoms": "Si6–F8", "group": "F", "length_ang": 1.645, "bond_order": 0.6, "charge": -0.6, "hydrogen_bonds_accepted": 0, "angle_from_the_leaving_atom": 109}, {"atoms": "Si6–F9", "group": "F", "length_ang": 1.66, "bond_order": 0.56, "charge": -0.62, "hydrogen_bonds_accepted": 0, "angle_from_the_leaving_atom": 102}, {"atoms": "Si6–O10", "group": "OH₂", "length_ang": 1.801, "bond_order": 0.49, "charge": -0.71, "hydrogen_bonds_accepted": 0, "angle_from_the_leaving_atom": 106}], "other_changing_bonds": [{"atoms": "O10–H15", "length_ang": 1.068, "bond_order": 0.57}, {"atoms": "O11–H15", "length_ang": 1.42, "bond_order": 0.25}]}, {"point": "intermediate 2", "what": "an adduct", "molecules": "Si₂H₄O₅F₃⁻ + H₃O⁺", "free_energy_at_25_C_kJ_per_mol": {"ωB97M-V": 25.3, "PBE0-D3(BJ)": 23.8, "r²SCAN-D4": 17.1, "LC-ωPBE-D3(BJ)": 23.8, "CCSD(T)": 39.4, "ωB97M-V in C-PCM": 36.0}, "energy_without_thermal_terms_by_ωB97M-V_kJ_per_mol": -36.1, "centre": "Si6", "centre's_charge": 2.02, "centre's_neighbours": [{"atoms": "Si6–O5", "group": "O(Si), which leaves", "length_ang": 1.664, "bond_order": 0.66, "charge": -1.03, "hydrogen_bonds_accepted": 0}, {"atoms": "Si6–F7", "group": "F", "length_ang": 1.687, "bond_order": 0.52, "charge": -0.65, "hydrogen_bonds_accepted": 0, "angle_from_the_leaving_atom": 92}, {"atoms": "Si6–F8", "group": "F", "length_ang": 1.636, "bond_order": 0.61, "charge": -0.6, "hydrogen_bonds_accepted": 0, "angle_from_the_leaving_atom": 120}, {"atoms": "Si6–F9", "group": "F", "length_ang": 1.704, "bond_order": 0.49, "charge": -0.64, "hydrogen_bonds_accepted": 0, "angle_from_the_leaving_atom": 92}, {"atoms": "Si6–O10", "group": "OH", "length_ang": 1.697, "bond_order": 0.63, "charge": -0.84, "hydrogen_bonds_accepted": 1, "angle_from_the_leaving_atom": 117}]}, {"point": "saddle 3", "what": "Between the two ends of its descents, H16 moves from O10 to O5.", "unstable_mode_per_cm": "36, which isn't imaginary", "that_mode_mostly_changes": ["O5–H16"], "free_energy_at_25_C_kJ_per_mol": {"ωB97M-V": 49.4, "PBE0-D3(BJ)": 49.9, "r²SCAN-D4": 41.3, "LC-ωPBE-D3(BJ)": 48.9, "CCSD(T)": 62.9, "ωB97M-V in C-PCM": 58.7}, "energy_without_thermal_terms_by_ωB97M-V_kJ_per_mol": -5.4, "centre": "Si6", "centre's_charge": 2.02, "centre's_neighbours": [{"atoms": "Si6–O5", "group": "O(Si), which leaves", "length_ang": 1.794, "bond_order": 0.49, "charge": -0.97, "hydrogen_bonds_accepted": 1}, {"atoms": "Si6–F7", "group": "F", "length_ang": 1.633, "bond_order": 0.59, "charge": -0.6, "hydrogen_bonds_accepted": 0, "angle_from_the_leaving_atom": 90}, {"atoms": "Si6–F8", "group": "F", "length_ang": 1.687, "bond_order": 0.54, "charge": -0.64, "hydrogen_bonds_accepted": 0, "angle_from_the_leaving_atom": 179}, {"atoms": "Si6–F9", "group": "F", "length_ang": 1.637, "bond_order": 0.59, "charge": -0.59, "hydrogen_bonds_accepted": 0, "angle_from_the_leaving_atom": 89}, {"atoms": "Si6–O11", "group": "OH", "length_ang": 1.665, "bond_order": 0.71, "charge": -0.9, "hydrogen_bonds_accepted": 0, "angle_from_the_leaving_atom": 88}], "other_changing_bonds": [{"atoms": "O5–H16", "length_ang": 1.389, "bond_order": 0.26}, {"atoms": "O10–H16", "length_ang": 1.083, "bond_order": 0.56}]}, {"point": "intermediate 3", "what": "an adduct", "molecules": "Si₂H₅O₅F₃ + H₂O", "free_energy_at_25_C_kJ_per_mol": {"ωB97M-V": 29.5, "PBE0-D3(BJ)": 31.3, "r²SCAN-D4": 25.5, "LC-ωPBE-D3(BJ)": 29.1, "CCSD(T)": 41.2, "ωB97M-V in C-PCM": 30.8}, "energy_without_thermal_terms_by_ωB97M-V_kJ_per_mol": -21.5, "centre": "Si6", "centre's_charge": 2.04, "centre's_neighbours": [{"atoms": "Si6–O5", "group": "OH(Si), which leaves", "length_ang": 1.885, "bond_order": 0.39, "charge": -0.86, "hydrogen_bonds_accepted": 0}, {"atoms": "Si6–F7", "group": "F", "length_ang": 1.662, "bond_order": 0.56, "charge": -0.62, "hydrogen_bonds_accepted": 0, "angle_from_the_leaving_atom": 179}, {"atoms": "Si6–F8", "group": "F", "length_ang": 1.619, "bond_order": 0.61, "charge": -0.59, "hydrogen_bonds_accepted": 0, "angle_from_the_leaving_atom": 87}, {"atoms": "Si6–F9", "group": "F", "length_ang": 1.62, "bond_order": 0.61, "charge": -0.59, "hydrogen_bonds_accepted": 0, "angle_from_the_leaving_atom": 87}, {"atoms": "Si6–O10", "group": "OH", "length_ang": 1.647, "bond_order": 0.72, "charge": -0.9, "hydrogen_bonds_accepted": 0, "angle_from_the_leaving_atom": 84}]}, {"point": "saddle 4", "what": "Between the two ends of its descents, Si6–O5 breaks.", "unstable_mode_per_cm": "58i", "that_mode_mostly_changes": ["O5–Si6"], "free_energy_at_25_C_kJ_per_mol": {"ωB97M-V": 36.5, "PBE0-D3(BJ)": 39.1, "r²SCAN-D4": 32.9, "LC-ωPBE-D3(BJ)": 39.2, "CCSD(T)": 46.3, "ωB97M-V in C-PCM": 40.0}, "energy_without_thermal_terms_by_ωB97M-V_kJ_per_mol": -15.0, "centre": "Si6", "centre's_charge": 2.05, "centre's_neighbours": [{"atoms": "Si6–O5", "group": "OH(Si), which leaves", "length_ang": 2.097, "bond_order": 0.29, "charge": -0.86, "hydrogen_bonds_accepted": 0}, {"atoms": "Si6–F7", "group": "F", "length_ang": 1.612, "bond_order": 0.61, "charge": -0.58, "hydrogen_bonds_accepted": 0, "angle_from_the_leaving_atom": 82}, {"atoms": "Si6–F8", "group": "F", "length_ang": 1.638, "bond_order": 0.58, "charge": -0.61, "hydrogen_bonds_accepted": 0, "angle_from_the_leaving_atom": 177}, {"atoms": "Si6–F9", "group": "F", "length_ang": 1.61, "bond_order": 0.62, "charge": -0.58, "hydrogen_bonds_accepted": 0, "angle_from_the_leaving_atom": 83}, {"atoms": "Si6–O10", "group": "OH", "length_ang": 1.618, "bond_order": 0.8, "charge": -0.91, "hydrogen_bonds_accepted": 0, "angle_from_the_leaving_atom": 87}], "other_imaginary_modes_counted_as_real_per_cm": ["23i"]}, {"point": "the products' complex", "molecules": "SiH₄O₄ + SiHOF₃ + H₂O", "free_energy_at_25_C_kJ_per_mol": {"ωB97M-V": 26.2, "PBE0-D3(BJ)": 24.2, "r²SCAN-D4": 20.9, "LC-ωPBE-D3(BJ)": 29.3, "CCSD(T)": 31.8, "ωB97M-V in C-PCM": 29.3}, "energy_without_thermal_terms_by_ωB97M-V_kJ_per_mol": -24.4, "centre": "Si6", "centre's_charge": 2.13, "centre's_neighbours": [{"atoms": "Si6–O5", "group": "OH(Si), which leaves", "length_ang": 3.28, "bond_order": 0, "charge": -0.91, "hydrogen_bonds_accepted": 0}, {"atoms": "Si6–F7", "group": "F", "length_ang": 1.586, "bond_order": 0.66, "charge": -0.57, "hydrogen_bonds_accepted": 0}, {"atoms": "Si6–F8", "group": "F", "length_ang": 1.591, "bond_order": 0.65, "charge": -0.57, "hydrogen_bonds_accepted": 0}, {"atoms": "Si6–F9", "group": "F", "length_ang": 1.584, "bond_order": 0.66, "charge": -0.57, "hydrogen_bonds_accepted": 0}, {"atoms": "Si6–O10", "group": "OH", "length_ang": 1.589, "bond_order": 0.83, "charge": -0.92, "hydrogen_bonds_accepted": 1}]}], "barrier": {"at_25_C_kJ_per_mol": {"ωB97M-V": 49.4, "PBE0-D3(BJ)": 49.9, "r²SCAN-D4": 41.3, "LC-ωPBE-D3(BJ)": 48.9, "CCSD(T)": 62.9, "ωB97M-V in C-PCM": 58.7}, "range_over_the_methods_kJ_per_mol": 21.6, "that_range_as_percent_of_ωB97M-V's_barrier": 44, "by_ωB97M-V_it_runs": "from the separate reactants to saddle 3", "its_parts_by_ωB97M-V_kJ_per_mol": {"energy_in_a_vacuum": 25.5, "the_continuum": -30.9, "zero_point_energy": 10.0, "thermal_enthalpy": -6.5, "minus_T_times_entropy": 51.4}, "the_same_rise_by_the_structures'_B3LYP-D4_kJ_per_mol": 47.9}, "rates": [{"celsius": 25, "barrier_by_ωB97M-V_kJ_per_mol": 49.4, "log10_of_the_rate_per_second_in_pure_water": {"ωB97M-V": 4.1, "PBE0-D3(BJ)": 4.0, "r²SCAN-D4": 5.6, "LC-ωPBE-D3(BJ)": 4.2, "CCSD(T)": 1.8, "ωB97M-V in C-PCM": 2.5}}, {"celsius": 80, "barrier_by_ωB97M-V_kJ_per_mol": 58.7, "log10_of_the_rate_per_second_in_pure_water": {"ωB97M-V": 4.2, "PBE0-D3(BJ)": 4.1, "r²SCAN-D4": 5.4, "LC-ωPBE-D3(BJ)": 4.2, "CCSD(T)": 2.2, "ωB97M-V in C-PCM": 2.8}}, {"celsius": 160, "barrier_by_ωB97M-V_kJ_per_mol": 72.3, "log10_of_the_rate_per_second_in_pure_water": {"ωB97M-V": 4.2, "PBE0-D3(BJ)": 4.2, "r²SCAN-D4": 5.2, "LC-ωPBE-D3(BJ)": 4.3, "CCSD(T)": 2.6, "ωB97M-V in C-PCM": 3.1}}], "net_reaction": {"about": "That bond's reaction with the neutral reagent, between separate molecules in the continuum with no explicit water, each at 1 mol/L but for water, which is pure. Against eight measured equilibria, ωB97M-V's net reactions are 28 kJ/mol (109%) too favourable for the four in which HF replaces a borate's OH, and 6 (47%) off on average for the rest.", "smiles": "O + O[Si](O)(O)O[Si](F)(F)F >> O[Si](F)(F)F + O[Si](O)(O)O", "free_energy_at_25_C_kJ_per_mol": {"ωB97M-V": -0.7, "PBE0-D3(BJ)": -0.2, "r²SCAN-D4": -0.9, "LC-ωPBE-D3(BJ)": 1.0, "CCSD(T)": 1.4, "ωB97M-V in C-PCM": 0.6}, "energy_without_thermal_terms_by_ωB97M-V_kJ_per_mol": 16.5}, "other_saddles_or_held_points": {"about": "These are the structures' own B3LYP-D4 energies, with no thermal terms, above the reactants' complex. None is on the paths above.", "list": [{"between": ["the products' complex", "intermediate 2"], "is_a_saddle": true, "energy_kJ_per_mol": 50.7, "changing_bonds_ang": ["O–H 1.82"]}]}, "starts_in_the_search": 10887, "doubts": ["Some of these results are doubtful; see the notes after them."], "series": ["Si–OSi(OH)₃, with OH or F on the centre, in which what changes is the number of F groups on the centre", "SiF–OSi(OH)₃, with F or OSi(OH)₃ on the centre, in which what changes is the number of OSi(OH)₃ groups on the centre", "SiF₃ bound to another Si through O, in which what changes is the group that leaves", "SiF₃ bound to a glass's dopant through O, in which what changes is the group that leaves", "MF₃–OM(OH)₃, in which what changes is the element M", "MF₃–OSi(OH)₃, in which what changes is the element M", "SiF₃–OSi(OH)₃ with each etchant"], "structures_ang": {"the separate cluster": ["O -0.281 1.280 1.276", "Si -0.908 -0.029 0.536", "O -2.305 0.234 -0.246", "O -1.263 -1.268 1.523", "O 0.275 -0.456 -0.522", "Si 1.671 -0.263 -1.237", "F 1.926 1.240 -1.670", "F 1.758 -1.148 -2.545", "F 2.882 -0.685 -0.307", "H -0.795 1.749 1.951", "H -2.367 0.950 -0.896", "H -0.592 -1.604 2.136"], "the reactants' complex": ["O -1.827 0.266 0.939", "Si -0.945 -1.093 0.859", "O -1.962 -2.291 1.263", "O 0.376 -1.109 1.803", "O -0.438 -1.298 -0.706", "Si 0.255 -0.896 -2.060", "F -0.147 0.560 -2.542", "F 1.838 -0.920 -1.967", "F -0.146 -1.893 -3.224", "O 1.990 0.880 0.998", "O -0.246 2.366 0.214", "H 2.552 0.659 0.240", "H -1.639 -3.202 1.317", "H 1.071 -0.433 1.571", "H -0.361 3.209 0.681", "H 1.312 1.502 0.649", "H -1.361 1.105 0.695", "H -0.322 2.587 -0.729"], "saddle 1": ["O -1.122 -0.933 -1.621", "Si 0.387 -1.248 -1.111", "O 1.528 -0.232 -1.699", "O 0.695 -2.750 -1.649", "O 0.438 -1.188 0.530", "Si 0.621 -0.350 1.884", "F 2.009 0.382 2.195", "F 0.791 -1.564 2.952", "F -0.674 0.321 2.544", "O 0.460 1.415 0.537", "O -2.025 1.421 -0.534", "H -1.553 -0.111 -1.287", "H 1.577 0.634 -1.258", "H 1.581 -3.124 -1.529", "H -0.458 1.592 0.207", "H 0.782 2.249 0.916", "H -2.766 1.370 0.092", "H -2.270 2.115 -1.167"], "intermediate 1": ["O -0.259 -1.813 1.024", "Si -0.310 -1.522 -0.589", "O -1.620 -2.155 -1.323", "O 1.009 -2.209 -1.253", "O -0.320 0.093 -0.685", "Si 0.410 1.500 -1.050", "F -0.389 2.750 -1.698", "F 0.978 1.010 -2.533", "F 1.902 1.809 -0.497", "O -0.046 0.481 2.559", "O -0.259 2.133 0.606", "H -0.290 -2.719 1.366", "H -2.499 -1.792 -1.134", "H -0.007 3.030 0.883", "H 1.114 -2.215 -2.216", "H 0.821 0.519 2.992", "H -0.089 -0.407 2.134", "H -0.147 1.506 1.414"], "saddle 2": ["O -1.773 -0.478 2.074", "Si -1.581 0.093 0.560", "O -3.069 0.263 -0.087", "O -0.772 1.519 0.686", "O -0.677 -0.856 -0.389", "Si 0.784 -1.560 -0.583", "F 0.677 -2.075 -2.155", "F 0.700 -3.130 -0.096", "F 1.530 -1.184 0.851", "O 1.865 -0.286 -1.253", "O 1.849 1.891 -0.061", "H 2.438 1.921 0.711", "H -3.157 0.491 -1.025", "H -1.177 2.244 1.186", "H 1.939 0.644 -0.735", "H 1.817 -0.125 -2.212", "H -2.322 -1.261 2.227", "H 0.929 1.890 0.300"], "intermediate 2": ["O -1.750 -0.591 2.031", "Si -1.625 0.037 0.532", "O -3.179 0.253 0.099", "O -0.808 1.486 0.529", "O -0.826 -0.900 -0.517", "Si 0.705 -1.542 -0.640", "F 0.450 -2.006 -2.242", "F 0.957 -3.109 -0.246", "F 1.067 -1.113 0.969", "O 1.952 -0.494 -1.120", "O 1.650 1.825 -0.194", "H 2.219 1.991 0.581", "H -3.379 0.679 -0.748", "H -1.165 2.223 1.050", "H 1.877 0.875 -0.578", "H 2.106 -0.466 -2.078", "H -0.934 -0.920 2.440", "H 0.682 1.773 0.131"], "saddle 3": ["O -0.608 1.505 2.121", "Si 0.357 1.396 0.806", "O 1.954 1.348 1.140", "O 0.085 2.733 -0.089", "O 0.102 -0.009 0.003", "Si -1.421 -0.901 -0.319", "F -1.474 -1.379 1.241", "F -2.865 -1.714 -0.636", "F -2.158 0.526 -0.639", "O 1.906 -1.114 -1.239", "O -0.600 -1.790 -1.462", "H -0.686 0.737 2.708", "H 2.381 2.117 1.546", "H -0.826 2.947 -0.341", "H 2.511 -1.634 -0.677", "H 1.219 -0.558 -0.614", "H -1.128 -2.469 -1.907", "H 1.251 -1.741 -1.641"], "intermediate 3": ["O 1.433 0.454 1.954", "Si 0.304 1.074 0.959", "O -0.936 1.622 1.849", "O 0.763 2.364 0.084", "O -0.286 -0.138 -0.049", "Si 0.673 -1.116 -1.344", "F 1.535 -1.960 -2.487", "F 0.241 -2.457 -0.547", "F -0.434 -0.622 -2.418", "O 1.938 -0.175 -0.865", "O -2.730 -0.740 0.018", "H 2.193 0.011 1.545", "H -1.292 1.083 2.571", "H 1.440 2.221 -0.595", "H 2.790 -0.317 -1.305", "H -1.303 -0.362 0.004", "H -3.290 -0.008 -0.289", "H -3.040 -0.937 0.917"], "saddle 4": ["O -1.521 -0.942 -1.965", "Si 0.031 -0.690 -1.552", "O 1.010 -1.986 -1.624", "O 0.703 0.336 -2.616", "O 0.026 -0.110 0.009", "Si -1.358 1.177 0.917", "F -1.266 1.935 -0.503", "F -2.493 2.178 1.544", "F -2.300 -0.129 0.884", "O -0.267 1.397 2.092", "O 1.990 -0.166 1.696", "H 2.170 -0.973 2.205", "H 0.832 -2.761 -1.070", "H 0.278 1.190 -2.783", "H 0.592 0.927 2.099", "H 0.859 -0.245 0.559", "H -2.140 -1.323 -1.324", "H 2.855 0.186 1.430"], "the products' complex": ["O -0.348 0.275 2.117", "Si -0.855 -1.041 1.299", "O -1.973 -0.713 0.150", "O -1.541 -1.967 2.457", "O 0.374 -1.792 0.511", "Si 1.065 -0.100 -2.212", "F 2.361 -0.255 -1.310", "F 1.574 0.572 -3.562", "F 0.558 -1.541 -2.630", "O -0.107 0.728 -1.530", "O 0.286 2.397 0.429", "H -0.087 1.069 1.599", "H -1.632 -0.239 -0.631", "H -1.824 -2.865 2.230", "H 1.222 -1.902 0.966", "H 0.058 1.449 -0.842", "H 1.184 2.764 0.489", "H -0.312 3.162 0.470"]}, "notes_on_the_results": {"doubts": ["For saddle 3: the surface is so flat that the vibrations don't confirm it as a saddle."]}, "run_times": ["search by a learned potential (OrbMol-v2) plus a model of solvation, 2 runs (12 to 18 atoms): 83 to 1,467 s each on 16 vCPUs (AMD EPYC, Intel Xeon).", "convergence of saddles, with the descents to their ends, by B3LYP-D4 in C-PCM water, in PySCF, 6 runs (18 atoms): 240 to 590 s each on 8 vCPUs (AMD EPYC, Intel Xeon).", "relaxation of the lowest candidates by B3LYP-D4 in C-PCM water, in PySCF, 5 runs (18 atoms): 237 to 294 s each on 8 vCPUs (AMD EPYC, Intel Xeon).", "vibrations by B3LYP-D4 in C-PCM water, in PySCF, 10 runs (12 to 18 atoms): 113 to 461 s each on 16 vCPUs (AMD EPYC, Intel Xeon).", "def2-TZVPD single points in PySCF, in four functionals in SMD water, and in ωB97M-V also in C-PCM and a vacuum, 16 runs (3 to 18 atoms): 18 to 904 s each on 4 vCPUs (AMD EPYC, Intel Xeon).", "relaxation of the lowest candidates by B3LYP-D4 in C-PCM water, in PySCF, 5 runs (3 to 12 atoms): 16 to 435 s each on 4 vCPUs (AMD EPYC).", "search by a learned potential (OrbMol-v2) plus a model of solvation, 4 runs (3 to 9 atoms): 10 to 208 s each on 4 vCPUs (AMD EPYC).", "vibrations by B3LYP-D4 in C-PCM water, in PySCF, 4 runs (3 to 9 atoms): 7 to 62 s each on 4 vCPUs (AMD EPYC)."]}